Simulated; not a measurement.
{"formula": "Ba2Zr3O8", "space_group": "C2/m", "property": "relaxed structure and formation energy", "method": {"name": "r²SCAN", "program": "dft", "known_error": "On oxides and halides in our tests, it missed measured formation enthalpies by 0.07 eV per atom and volumes by 1% on average. Its competing phases and elements may have used one too. Put on one zero, their energies agreed within 0.13 meV per atom in nine of ten, but about one magnetic run in fifty ended in another state."}, "notes": ["The hull is built from a list of measured and predicted phases of these elements, in the same method. Most of those were relaxed by a learned potential and then loosely by DFT, which in a few left the potential's cell as it was.", "In our tests the cohesive energies of 22 transition metals missed by 0.4 eV per atom on average, and a compound carries its elements' errors in proportion.", "A label such as Zr1 counts that element's sites, in the structure's order.", "The formation energy is relative to bcc Ba, ω-Zr (lower in r²SCAN than its usual form) and O₂ molecules.", "Our list of phases has no other structure of this formula, so none was compared.", "The gap in r²SCAN is typically 20 to 30% too narrow, by our tests."], "structure": {"cell": {"a": 12.541, "b": 6.629, "c": 5.563, "beta": 110.55}, "sites": [["Ba", "4i", 0.2814, 0, 0.8352], ["Zr", "2a", 0, 0, 0], ["Zr", "4h", 0, 0.2618, 0.5], ["O", "4i", 0.0912, 0, 0.4027], ["O", "4i", 0.3992, 0, 0.5273], ["O", "8j", 0.0957, 0.2146, 0.8858]], "relaxed_in": "r²SCAN", "before_relaxation": {"source": "a guess, made by putting other elements into a known structure and scaling its cell", "space_group": "C2/m", "cell": {"a": 12.606, "b": 6.493, "c": 5.573, "beta": 108.28}, "sites": [["Ba", "4i", 0.2637, 0, 0.8278], ["Zr", "2a", 0, 0, 0], ["Zr", "4h", 0, 0.2617, 0.5], ["O", "4i", 0.0985, 0, 0.3974], ["O", "4i", 0.3915, 0, 0.5354], ["O", "8j", 0.1003, 0.2293, 0.8919]]}}, "values": {"formation_energy_eV_per_atom": -3.538, "energy_above_hull_meV_per_atom": 91, "cohesive_energy_eV_per_atom": 6.91, "band_gap_eV": 4.4, "gap_is_direct": false, "least_direct_gap_eV": 4.61, "density_g_per_cm3": 5.19, "volume_Å3_per_atom": 16.66, "magnetic_order": "none", "dimensions_of_bonding": 3, "is_polar": false, "nearest_neighbours_Å": {"Zr–O": 2.06, "Ba–O": 2.59}, "neighbours": {"Ba": "6 O at 2.59 to 2.83 Å [distorted BaO₆ trigonal prism; 1 more O at 3.61 Å]", "Zr1": "6 O (4 at 2.10 and 2 at 2.13 Å) [ZrO₆ octahedron, angles 80 to 100°]", "Zr2": "6 O (2 at 2.06, 2 at 2.08 and 2 at 2.25 Å) [ZrO₆ octahedron, angles 78 to 101°]", "O1": "3 Zr (1 at 2.13 and 2 at 2.25 Å) and 1 Ba at 2.73 Å", "O2": "2 Zr at 2.06 Å (100° apart) and 1 Ba at 2.63 Å", "O3": "2 Zr at 2.08 and 2.10 Å (103° apart) and 2 Ba at 2.59 and 2.83 Å"}, "shortest_distances_of_other_pairs_Å": {"Zr–Zr": 3.16, "Ba–Zr": 3.78, "Ba–Ba": 4.0}, "lowest_mixture_of_other_formulas": [{"formula": "BaZrO3", "space_group": "Pm-3m", "share_of_atoms": 0.769, "formation_energy_eV_per_atom": -3.596, "structure_is_from": "the Materials Project"}, {"formula": "ZrO2", "space_group": "P2_1/c", "share_of_atoms": 0.231, "formation_energy_eV_per_atom": -3.742, "structure_is_from": "the Materials Project"}], "energy_above_that_mixture_meV_per_atom": 91}, "notes_on_the_results": {"notes": ["DFT reaches this structure both by itself and after a learned potential has taken the relaxation's first steps. No distortion of lower symmetry was looked for, except any that an order of spins or orbitals brings, so the crystal may be unstable against one.", "Through its 6 O, Ba shares edges with 2 Ba and 3 Zr, and corners with 7 Zr. Through its 6 O, Zr1 shares edges with 2 Ba and 4 Zr, and corners with 6 Ba. Through its 6 O, Zr2 shares edges with 2 Ba and 4 Zr, and corners with 4 Ba.", "No moments survive from a start with parallel spins.", "The band gap is indirect, from a point near k = (0, 0.44, 0) to a point near k = (0, 0.08, 0.5). The least direct gap lies at Γ. Here k is in the reciprocal axes of the conventional cell."]}, "run_times": {"relaxation_and_ground_state": ["The learned potential PET-MAD, first guess at the structure, which DFT may not use (13 atoms): 19 s on 4 vCPUs (AMD EPYC).", "r²SCAN single point, 3 runs (13 atoms): from 11 s to 20 s (both of those: 48 k-points, spin-polarised) on 4 vCPUs, summing to 44 s.", "r²SCAN relaxation (13 atoms, 48 k-points, 5 steps): 6 s on 16 vCPUs (AMD EPYC).", "r²SCAN relaxation (13 atoms, 30 k-points, 6 steps): 12 s on 4 vCPUs (AMD EPYC).", "r²SCAN single point with band energies (13 atoms, 48 k-points, bands at 80 k-points): 8 s on 16 vCPUs (AMD EPYC).", "r²SCAN single point with band energies, 2 runs (13 atoms, 48 k-points): 9 s (bands at 15 k-points) and 15 s (bands at 43 k-points) on 4 vCPUs (Intel Xeon).", "Together these used 10 vCPU-minutes."]}}